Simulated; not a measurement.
{"material": "amorphous Al₅₃La₄₇ oxide", "nominal_atomic_percent": {"Al": 21.2, "La": 18.8, "O": 60.0}, "how_its_cells_were_made": "The learned potential PET-MAD-S 1.6 cooled 6 melts of about 100 atoms (starting temperature 3400 to 3900 K) at 75 to 85 K/ps, with its pressure corrected to DFT's, to 45% of their starting temperature, and then to 300 K in a few ps. VASP, in r²SCAN+rVV10 without spin, then relaxed each glass's atoms and volume at 0 K. Springs kept the hot anions from pairing. So fast a quench leaves more disorder than a real glass has, and the composition may really crystallise or unmix.", "cell": "Number 5 of 6. One cell's values scatter about the glass's.", "atoms_in_the_cell": {"Al": 21, "La": 19, "O": 60}, "structure": {"method": "A learned potential's quench, last relaxed in r²SCAN+rVV10 by our DFT code.", "cubic_cell_side_angstrom": 11.243, "positions_angstrom": {"Al": [[5.02, 11.24, 10.46], [4.93, 8.73, 9.11], [1.72, 8.16, 7.85], [10.9, 9.95, 5.84], [10.81, 4.81, 0.33], [5.4, 4.01, 0.92], [9.79, 1.45, 5.19], [5.2, 1.18, 1.89], [1.89, 6.45, 3.66], [7.13, 1.83, 9.28], [7.6, 7.04, 8.69], [0.46, 5.84, 6.43], [2.5, 1.43, 3.23], [4.28, 8.03, 3.87], [10.48, 7.47, 10.1], [5.95, 4.75, 9.23], [4.26, 2.33, 8.34], [1.87, 9.44, 3.94], [9.92, 2.08, 10.68], [2.63, 5.04, 0.91], [8.99, 7.48, 6.11]], "La": [[2.25, 1.91, 10.89], [7.79, 10.49, 7.34], [11.22, 11.16, 2.0], [8.42, 9.87, 11.17], [9.54, 4.09, 8.05], [3.94, 10.76, 6.76], [2.54, 8.84, 0.57], [7.23, 9.79, 3.86], [5.71, 7.18, 0.72], [5.06, 6.72, 6.57], [2.28, 5.34, 9.12], [7.23, 5.62, 3.69], [10.05, 7.78, 2.55], [6.45, 2.06, 5.51], [0.25, 10.75, 9.06], [8.24, 1.75, 2.25], [0.1, 3.69, 3.23], [3.94, 4.1, 4.07], [1.28, 2.27, 6.85]], "O": [[1.97, 2.57, 4.51], [4.54, 5.34, 8.35], [10.38, 1.58, 3.5], [1.9, 6.64, 7.04], [10.53, 8.52, 0.31], [2.2, 5.07, 2.6], [2.77, 3.11, 8.81], [3.72, 3.7, 0.58], [6.08, 5.04, 10.94], [5.34, 5.14, 2.29], [8.85, 7.87, 9.55], [9.63, 0.64, 0.38], [4.28, 8.43, 2.18], [4.17, 0.62, 0.62], [0.67, 5.73, 4.69], [7.62, 7.58, 1.83], [10.73, 0.4, 6.25], [0.61, 4.46, 7.53], [10.65, 5.62, 1.88], [4.25, 2.06, 6.61], [8.54, 2.7, 9.8], [6.73, 0.39, 10.25], [2.21, 10.95, 3.14], [10.1, 3.25, 0.77], [10.09, 6.37, 6.9], [8.27, 0.67, 4.85], [6.19, 2.52, 1.3], [10.11, 3.0, 5.96], [1.59, 8.0, 2.86], [6.48, 0.09, 2.35], [4.19, 0.76, 9.14], [10.43, 5.69, 10.12], [7.46, 7.54, 7.0], [9.23, 10.61, 9.12], [3.09, 6.54, 0.11], [7.43, 1.56, 7.56], [9.1, 10.05, 2.33], [0.81, 9.29, 6.95], [3.29, 9.12, 4.91], [8.85, 7.05, 4.44], [7.47, 5.28, 8.49], [1.46, 1.99, 1.92], [5.9, 11.01, 5.52], [0.02, 1.95, 9.55], [7.77, 3.38, 3.76], [6.05, 7.44, 9.45], [3.48, 6.51, 4.42], [4.71, 9.47, 10.68], [1.27, 4.41, 11.24], [1.38, 10.8, 11.2], [0.16, 9.65, 4.21], [3.4, 8.46, 8.29], [9.33, 9.2, 6.01], [5.75, 2.98, 9.1], [4.24, 1.82, 3.22], [0.81, 7.97, 9.37], [5.68, 4.82, 5.37], [5.88, 7.81, 4.51], [1.94, 0.39, 7.76], [5.69, 9.77, 7.99]]}}, "density": {"method": "The volume that VASP's r²SCAN+rVV10 gave after the learned potential's quench.", "known_error": "It was 4% from the measured density (root mean square) in 45 oxide glasses and dense films.", "g_per_cm3": 4.87}, "thermal_conductivity": {"method": "Calculated by the harmonic theory of Allen and Feldman, in r²SCAN+rVV10 without spin, by our plane-wave PAW DFT code. That relaxed the cell's atoms again at its volume, to 0.003 eV/Å, and found its force constants by perturbation theory, at 500 eV and Γ. They were interpolated to 4×4×4 wavevectors, with the long-ranged forces of the Born charges. A mode's diffusivity sums its couplings to the others by the heat flux, and we gave that sum's delta function a Gaussian's standard deviation of 1.1 meV, which is four spacings of the lower half of the modes. The modes have Bose–Einstein statistics, and the structure is frozen at every temperature. Anharmonicity, the long free paths of sound waves, any electrons' heat and a film's interfaces are left out.", "known_error": "It usually reads low, and it failed its check on films. For about 55 bulk oxide glasses at room temperature, it gave a median 0.8 of the measured value, and 0.65 to 1.1 for eight in ten. About a quarter of those were measured as diffusivities, which we multiplied by our own heat capacities. For 19 oxide and nitride films the median was 0.8 too, but that range was 0.5 to 1.6, and it predicted the changes between one laboratory's films no better than assuming none. In–Zn and In–Ga–Zn oxides read 0.45 to 0.75, and no oxide of Hf or Zr could be checked. Other temperatures are nearly unchecked, and the cold values can be much lower still, as Si₃N₄'s was at 100 K.", "at_300_k_w_per_m_k": 0.837, "along_x_y_and_z_at_300_k_w_per_m_k": [0.915, 0.854, 0.74], "by_temperature_w_per_m_k": {"100 K": 0.427, "150 K": 0.591, "200 K": 0.704, "250 K": 0.782, "300 K": 0.837, "400 K": 0.905, "500 K": 0.943, "600 K": 0.966}}, "dielectric_response": {"method": "Perturbation theory in r²SCAN+rVV10 by our DFT code, on a shifted 2×2×2 mesh, with the ions' part from the harmonic modes at Γ. One soft mode can dominate that part in a cell.", "known_error": "These weren't themselves checked against measurements. In 356 oxide cells both constants were a median 2% above those of a method in VASP, whose static constant erred by about 25% against measured oxides. That one was 1.6 to 1.8 times too high for five of nine films with much La or Zr, and only 0.4 to 0.6 of the four highest measured constants, those of Nb₂O₅, SrTa₂O₆, LaLuO₃ and a bismuth borate.", "electronic_dielectric_constant": 3.52, "static_dielectric_constant": 18.7, "mean_born_charges_e": {"Al": 2.64, "La": 4.0, "O": -2.19}}, "run_times": ["r²SCAN+rVV10 relaxation, perturbation theory with a field and Allen–Feldman sums in our DFT code (100 atoms): 574 s on 16 vCPUs (AMD EPYC)."]}